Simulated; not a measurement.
{"formula": "La2Ir4As3P", "space_group": "P-4m2", "property": "orbital make-up of the electronic states", "method": {"name": "r²SCAN, with Löwdin's projections of the states", "program": "our DFT code", "known_error": "In our tests on 61 crystals, our DFT code and VASP agreed within 0.05 eV on a centre and 1 point on a share nine times in ten, but another choice of orbitals often changes a share by 10 to 60% of itself, and typically moves a centre by 0.1 eV, or by 0.3 for an early metal's d and 0.7 for a metal's p."}, "notes": ["Our DFT code projects the states on free atoms' orbitals, made orthogonal by Löwdin's method, and our own script averages over energy, so counts and shares are approximate.", "A shell's centre is the mean energy of the middle 80% of its filled states, over all its element's atoms, and its marks are the means around their 10% and 90% points. Its count includes its share of the bonds, so a formally empty shell has one too.", "Energies are from the Fermi level, and states are counted down to −12 eV, or −17 for La 5d, As 4s, As 4p and P 3p. A shell may have gaps between its marks, so its centre is a mean and needn't be a level. Weight in a distant band can pull a mark far out, and the centre too.", "Densities of states are of both spins, and are converged to about 5%, except beside narrow peaks and in dips. Those at the Fermi level are averaged over about 0.1 eV, so beside a steep edge they take in its tail.", "The rest of the states lies in shells that aren't named, such as most elements' outer s, or in no orbital, as between the atoms. Most metals' empty p shells aren't projected on, so their neighbours' counts and shares take in part of that weight.", "The d shell of La is wide enough to take in part of the neighbours' states, so its weight in the filled states and at the Fermi level can be too high.", "The f shell of La is empty in the free atom, so its count is mixed in from other states, and its weight in the filled states and at the Fermi level depends much on the projection.", "These states are calculated without spin–orbit coupling, which would split Ir 5d."], "values": {"filled_shells": {"La 5d": {"electrons_per_atom": 2.3, "centre_eV": -3.06, "lower_mark_eV": null, "upper_mark_eV": -0.5}, "La 4f": {"electrons_per_atom": 0.2, "centre_eV": -2.04, "lower_mark_eV": -5.5, "upper_mark_eV": -0.2}, "Ir 5d": {"electrons_per_atom": 7.9, "centre_eV": -3.33, "lower_mark_eV": -5.9, "upper_mark_eV": -1.4}, "As 4s": {"electrons_per_atom": 1.5, "centre_eV": -12.33, "lower_mark_eV": -13.2, "upper_mark_eV": -6.7}, "As 4p": {"electrons_per_atom": 3.4, "centre_eV": -4.9, "lower_mark_eV": -7.0, "upper_mark_eV": -1.2}, "P 3p": {"electrons_per_atom": 3.5, "centre_eV": -4.78, "lower_mark_eV": -7.5, "upper_mark_eV": -1.1}}, "states_at_the_fermi_level_per_eV_per_atom": 0.4, "mean_states_per_eV_per_atom_in_ranges_from_the_fermi_level": {"−1.5 to 0 eV": 0.51, "−0.3 to 0 eV": 0.43, "0 to 0.3 eV": 0.38, "0 to 1.5 eV": 0.38}, "shares_at_the_fermi_level_percent": {"Ir 5d": 37, "La 5d": 23, "As 4p": 18, "La 4f": 5, "P 3p": 5, "As 4s": 3, "the rest": 10}, "states_at_the_fermi_level_per_eV_per_atom_of_its_element": {"La 5d": 0.47, "La 4f": 0.1, "Ir 5d": 0.37, "As 4s": 0.034, "As 4p": 0.25, "P 3p": 0.19}}, "structure": {"cell": {"a": 4.295, "c": 9.916}, "sites": [["La", "2g", 0, 0.5, 0.2586], ["Ir", "1a", 0, 0, 0], ["Ir", "1b", 0.5, 0.5, 0], ["Ir", "2g", 0, 0.5, 0.6085], ["As", "1c", 0.5, 0.5, 0.5], ["As", "2g", 0, 0.5, 0.8596], ["P", "1d", 0, 0, 0.5]], "relaxed_in": "r²SCAN", "starting_structure": "a calculated one from the Alexandria database"}, "ground_state": {"method": "r²SCAN", "program": "our DFT code", "energy_above_hull_meV_per_atom": 15, "magnetic_order": "none"}, "notes_on_the_results": {"notes": ["Part of La 5d lies far down, among the s bands, which pull its lower mark down to −9.5 eV, so that isn't given as a value.", "Within 1.5 eV of the Fermi level the density of states, per eV and atom and averaged over about 0.1 eV, is highest (0.75) at the lower end of that range. Within 1.5 eV of the Fermi level it is lowest (0.22) at the upper end of that range."]}, "run_times": {"this_property": ["Our DFT code, r²SCAN single point with density of states (10 atoms, 256 k-points, 1,575-point k-mesh for the density of states): 28 s on 16 vCPUs (AMD EPYC)."]}}